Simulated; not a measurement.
{"formula": "CuAl6(PO4)4(OH)8·4H2O", "space_group": "P-1", "property": "refractive index and optical absorption", "method": {"name": "r²SCAN by independent particles, moved to HSE06's gap, without excitons, local fields, phonons or spin–orbit coupling", "program": "dft", "known_error": "We have no test on magnets, and in our tests on 54 other crystals with direct gaps over 1.2 eV, it missed the refractive index measured below the gap by 3% on average."}, "notes": ["The onsets share the error of HSE06's gap. In our tests on nine magnetic oxides of copper, HSE06's gap was always wider than the measured one, by 1.4 eV on average.", "Coordinates of k are in the reciprocal axes of the conventional cell.", "The remaining notes are on the crystal's structure and ground state.", "r²SCAN can choose the wrong magnetic order, or give one to a crystal that really has none."], "caution": "Some of these results are doubtful; see the notes after them.", "structure": {"cell": {"a": 7.402, "b": 7.626, "c": 9.889, "alpha": 68.33, "beta": 69.67, "gamma": 65.17}, "sites": [["Cu", "1a", 0, 0, 0], ["Al", "2i", 0.2449, 0.5018, 0.2429], ["Al", "2i", 0.244, 0.8154, 0.7261], ["Al", "2i", 0.2866, 0.1748, 0.7516], ["H", "2i", 0.0132, 0.6577, 0.0832], ["H", "2i", 0.146, 0.1524, 0.1785], ["H", "2i", 0.1298, 0.9347, 0.2602], ["H", "2i", 0.1747, 0.1642, 0.5438], ["H", "2i", 0.3505, 0.8831, 0.4072], ["H", "2i", 0.3455, 0.8149, 0.9505], ["H", "2i", 0.4056, 0.084, 0.3317], ["H", "2i", 0.4298, 0.3006, 0.429], ["P", "2i", 0.1598, 0.6127, 0.5406], ["P", "2i", 0.3497, 0.3853, 0.9435], ["O", "2i", 0.012, 0.7208, 0.153], ["O", "2i", 0.062, 0.0689, 0.2027], ["O", "2i", 0.0657, 0.3649, 0.3869], ["O", "2i", 0.1983, 0.6561, 0.3703], ["O", "2i", 0.2147, 0.5896, 0.8664], ["O", "2i", 0.2141, 0.7716, 0.5651], ["O", "2i", 0.2348, 0.0752, 0.6279], ["O", "2i", 0.2645, 0.9142, 0.8769], ["O", "2i", 0.2713, 0.3558, 0.1137], ["O", "2i", 0.2993, 0.4027, 0.6045], ["O", "2i", 0.3293, 0.2202, 0.9045], ["O", "2i", 0.4251, 0.9567, 0.3155], ["O", "2i", 0.4238, 0.6322, 0.0982], ["O", "2i", 0.4648, 0.2918, 0.3268]], "relaxed_in": "r²SCAN", "starting_structure": "a calculated one from the Materials Project"}, "values": {"refractive_index_at_long_wavelengths": 1.58, "electronic_permittivity": 2.5, "refractive_index_at_589_nm": 1.59, "refractive_index_at_589_nm_by_polarisation": {"at 32° from a": 1.57, "at 59° from a": 1.58, "at 50° from b": 1.62}, "birefringence_at_long_wavelengths": 0.041, "birefringence_at_589_nm": 0.044, "abbe_number": 88, "onset_of_direct_absorption_at_1_per_μm_eV": 4.94, "onset_above_band_gap_eV": 0.75, "onset_of_direct_absorption_at_10_per_μm_eV": 6.21, "direct_absorption_at_589_nm_per_μm": 0, "efficiency_of_an_ideal_solar_cell_0.5_μm_thick_by_direct_absorption_percent": 0.0}, "measured": ["Measured: refractive index 1.62 (turquoise, at 589 nm, single value).", "Measured: refractive index 1.62 (turquoise, at 589 nm, aggregate mean).", "Measured: size of the birefringence 0.04 (turquoise, at 589 nm).", "Measured: size of the birefringence 0.04 (turquoise, natural gem mineral)."], "ground_state": {"method": "r²SCAN", "program": "dft", "energy_above_hull_meV_per_atom": 0, "magnetic_order": "ferromagnetic", "kind_of_order_is_decided_in_this_method": false}, "notes_on_the_results": {"notes": ["Every transition is moved up by 2.24 eV, which makes the least direct gap 4.20 eV, as in HSE06. That is also its band gap, to within 0.02 eV.", "The transition across r²SCAN's least direct gap, at a point near k = (0.4, −0.13, 0.16), is forbidden or nearly so: its Kane energy 2|p|²/m is under 0.01 eV. No transition at that point up to 3.0 eV higher has a mean Kane energy of 1 eV.", "Direct absorption that is under 1 per μm, but can still matter in a thick piece, begins at the least direct gap of 4.20 eV.", "Some polarisation reaches 1 per μm at 4.58 eV, but from 8.54 to 9.01 eV none does, and only at 9.29 eV do they all. The first polarisation lies at 54° from c and the last at 21° from b, 39° apart. In between, the strongest absorption falls back to 0.21 per μm, at 8.63 eV.", "Up to 11 eV, the mean ε₂, smoothed by 0.1 eV, has peaks of 0.43 at 6.3 eV and 0.29 at 7.2 eV.", "The shift exceeds the gap that it corrects, so the strength of the absorption near the edge is uncertain. Where that absorption is strong, the index is uncertain too, even at long wavelengths. In a magnet one shift for all transitions is crude, and those within an ion's own shell, which colour many such crystals, are missing.", "A weaker band lies below the main absorption, and the onset at 1 per μm may be either's.", "The remaining notes are on the crystal's structure and ground state.", "Learned potentials relaxed some other structures of this formula and put them higher, and DFT didn't calculate them, so one may still be lower.", "The magnetic order is undecided, since the lowest states are too close to rank with confidence. The spins lie 7.4 Å or more apart and hardly couple, so they would be paramagnetic at all but the lowest temperatures.", "Without a U, the gap in r²SCAN of a compound with moments on an open d shell can be several times too narrow."]}, "run_times": {"this_property": ["HSE06 single point with band energies (55 atoms, 18 k-points, bands at 7 k-points, spin-polarised): 93 s on 16 vCPUs (AMD EPYC).", "r²SCAN single point with independent-particle optics (55 atoms, 96 k-points, 48-point k-mesh for the optics, 242 bands, k·p interpolation between the k-points, spin-polarised): 2.4 min on 16 vCPUs (AMD EPYC).", "r²SCAN single point with independent-particle optics (55 atoms, 96 k-points, 1 k-point for the optics, 69 empty bands, spin-polarised): 2.3 min on 16 vCPUs (AMD EPYC).", "Together these used 99 vCPU-minutes."]}}